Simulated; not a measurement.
{"formula": "Sr2FeNbO6", "space_group": "I4/m", "property": "magnetic ground state among collinear orders", "method": {"name": "r²SCAN+U (U = 2.5 eV on Fe)", "program": "dft", "known_error": "On oxides and halides with a U in our tests, it told rightly whether a magnet has a net moment or is an antiferromagnet in 158 of 184, missed measured ordered moments by 0.3 μB on average, and gave an order to 10 of 11 that really have none. Its competing phases and elements may have used any of our builds. Put on one zero, their energies agreed within 0.13 meV per atom in nine of ten, but about one magnetic run in fifty ended in another state."}, "notes": ["The moments are spins alone, and a site's is that within a sphere whose radius is about 0.4 of its atom's shortest bond.", "A label such as O1 counts that element's sites, in the structure's order.", "In our tests on oxides, the gap in r²SCAN with a U missed measured ones by 0.5 eV on average, and was about as often too wide as too narrow."], "caution": "Some of these results are doubtful; see the notes after them.", "values": {"magnetic_order": "antiferromagnetic", "kind_of_order_is_decided_in_this_method": true, "net_moment_μB_per_formula_unit": 0.0, "site_moments_μB": {"Fe": [4.02, -4.02], "O1": [0.08, -0.08], "O2": [0.09, -0.09]}, "list_of_orders": [{"order": "the ground state's order (spins opposed in half of the Fe–Fe pairs at 5.59 Å and half at 5.63 Å)", "energy_meV_per_magnetic_atom": -26}, {"order": "spins opposed in all of the Fe–Fe pairs at 5.59 Å and half at 5.63 Å", "energy_meV_per_magnetic_atom": -8.7}, {"order": "spins opposed in none of the Fe–Fe pairs at 5.59 Å and all at 5.63 Å", "energy_meV_per_magnetic_atom": -6.1}, {"order": "parallel spins", "energy_meV_per_magnetic_atom": 0}]}, "structure": {"cell": {"a": 5.592, "c": 8.012}, "sites": [["Sr", "4d", 0, 0.5, 0.25], ["Fe", "2a", 0, 0, 0], ["Nb", "2b", 0, 0, 0.5], ["O", "4e", 0, 0, 0.2523], ["O", "8h", 0.2149, 0.2895, 0]], "relaxed_in": "r²SCAN+U (U = 2.5 eV on Fe)", "starting_structure": "a calculated one from the Open Quantum Materials Database"}, "ground_state": {"method": "r²SCAN+U", "program": "dft", "energy_above_hull_meV_per_atom": 0}, "notes_on_the_results": {"notes": ["By their coarse meshes of k-points, the list's energies can be several meV off.", "Spins are opposed in half of the Fe–Fe pairs at 5.59 Å and in half at 5.63 Å. The spins form alternating (101) layers, 4.6 Å apart.", "This is the lowest state found from five collinear starts. The list's distances and energies, per Fe, are from rougher runs with fewer k-points, on the structure relaxed from parallel spins. With the full k-points, and relaxed only where that promised a gain, this state lies 26 meV per Fe below parallel spins. Relaxing this order promised next to no gain, so its structure is the one to which the parallel start relaxed. The list leaves out the state without moments, which lies at +2600."]}}